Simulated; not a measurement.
{"formula": "Ni2TiIn", "space_group": "Fm-3m", "property": "relaxed structure and ground state", "method": {"name": "PBEsol", "program": "dft", "in_general": "The crystal is relaxed with density functional theory in a plane-wave PAW code, using PBEsol, a GGA functional, with spin. DFT starts from a learned potential's guess (PET-MAD or PET-OMat) where that lies near the starting structure, and from the starting structure too where the guess goes far. A few collinear magnetic orders are tried wherever a moment survives, and the relaxation keeps the starting symmetry unless such an order lowers it. All this is at 0 K, for perfectly ordered crystals, without zero-point energy, spin–orbit coupling, a Hubbard U or long-range dispersion forces."}, "values": {"volume_Å3_per_atom": 13.75, "density_g_per_cm3": 8.46, "formation_energy_eV_per_atom": -0.381, "band_gap_eV": 0.0, "magnetic_order": "none"}, "structure": {"cell": {"a": 6.036}, "sites": [["Ni", "8c", 0.25, 0.25, 0.25], ["Ti", "4a", 0, 0, 0], ["In", "4b", 0.5, 0.5, 0.5]], "relaxed_in": "PBEsol", "starting_structure": "a calculated one from the Materials Project", "before_relaxation": {"space_group": "Fm-3m", "cell": {"a": 6.126}, "sites": [["Ni", "8c", 0.25, 0.25, 0.25], ["Ti", "4a", 0, 0, 0], ["In", "4b", 0.5, 0.5, 0.5]]}}, "notes_on_the_results": {"notes": ["Relaxed Ni₂TiIn: space group Fm-3m, 4 atoms in the primitive cell, 13.75 Å³ per atom, 8.46 g/cm³", "Neighbours: Ni has 4 In at 2.61 Å, 4 Ti at 2.61 Å and 6 Ni at 3.02 Å. Ti has 8 Ni at 2.61 Å and 6 In at 3.02 Å. In has 8 Ni at 2.61 Å and 6 Ti at 3.02 Å.", "Formation energy: −0.381 eV per atom, from ferromagnetic fcc Ni (space group Fm-3m), ω-Ti (space group P6/mmm; PBEsol puts this form 14 meV per atom lower than hcp Ti) and tetragonal In (space group I4/mmm).", "Magnetism: no moments. No lower state came from starting with parallel or opposed spins.", "Band gap (PBEsol): none, so it is a metal. The density of states at the Fermi level, averaged over about 0.1 eV, is 0.91 per eV per atom."]}, "run_times": {"this_calculation": ["PBEsol single point, 15 runs: from 3 s (4 atoms, 8×8×8 k-mesh, light settings) to 11 s (4 atoms, 8×8×8 k-mesh, spin-polarised, light settings) on 4 vCPUs (AMD EPYC), summing to 96 s.", "PBEsol relaxation, 2 runs (4 atoms): 5 s (9×9×9 k-mesh, 5 steps) and 8 s (16×16×16 k-mesh, 4 steps) on 4 vCPUs (AMD EPYC).", "PBEsol single point with band energies (4 atoms, 9×9×9 k-mesh, bands at 132 k-points): 6 s on 4 vCPUs (AMD EPYC).", "Together these used 7.7 vCPU-minutes."]}}